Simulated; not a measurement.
{"formula": "AgGaSnS4", "space_group": "I-4", "property": "Bader charges", "method": {"name": "r²SCAN+rVV10, with Bader's analysis of the density", "program": "our DFT code", "known_error": "In our tests on over 100 crystals, our DFT code's and VASP's mean charges of an element differed by 0.01 e in the median, and by about 0.3 e at most, in perchlorates, where our DFT code's match a calculation with all the electrons."}, "notes": ["A Bader charge is not an oxidation state: in a salt it's usually smaller, and in an alloy it also counts how the atoms share the space.", "Our own script averages the atoms' charges, and gives any maximum of the density on a bond between two like atoms of a non-metal or metalloid to those atoms.", "The values leave out spin–orbit coupling.", "The remaining notes are on the crystal's structure and ground state.", "r²SCAN+rVV10 puts Cu's and Ag's filled d levels too high, so such a compound's gap is typically 0.6 to 1.1 eV too narrow, and can close."], "structure": {"cell": {"a": 5.702, "c": 10.171}, "sites": [["Ag", "2a", 0, 0, 0], ["Ga", "2c", 0, 0.5, 0.25], ["Sn", "2b", 0, 0, 0.5], ["S", "8g", 0.2381, 0.2434, 0.3591]], "relaxed_in": "r²SCAN+rVV10", "starting_structure": "a calculated one, made by putting other elements into a structure from the Materials Project or the Crystallography Open Database and relaxing it with the learned potential PET-OMat"}, "values": {"mean_charges_e": {"Ag": 0.43, "Ga": 1.31, "Sn": 1.59, "S": -0.83}, "mean_basin_volumes_Å3": {"Ag": 21.7, "Ga": 12.5, "Sn": 18.4, "S": 28.2}}, "ground_state": {"method": "r²SCAN+rVV10", "program": "our DFT code", "energy_above_hull_meV_per_atom": 37, "magnetic_order": "none"}, "run_times": {"this_property": ["Our DFT code, r²SCAN+rVV10 single point with Bader charges (7 atoms, 245 k-points): 26 s on 4 vCPUs (AMD EPYC)."]}}